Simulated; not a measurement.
{"formula": "CaLaN4", "space_group": "C2", "property": "optical response and colour of a metal", "method": {"name": "r²SCAN", "program": "dft", "known_error": "In our tests on 21 metals, its reflectance near 633 nm missed the measured one by 4 percentage points in the median, but by 19 to 28 in copper, TiN and AuAl₂, and in an earlier test by 38 in VN."}, "notes": ["The spectrum is that of independent particles, without local fields or spin–orbit coupling. The free electrons' damping isn't calculated, but taken as 0.1 eV. The transitions between bands are smeared by 0.1 eV, and their lifetimes, which would smooth peaks and dips, are left out.", "r²SCAN misplaces the f levels of La, so the transitions from or to them are unreliable.", "The lowest plasmon is taken as the first energy at which ε₁ rises through zero with an ε₂ under 2, or under 5 if that zero is sharp. The strongest peak of energy loss can lie far higher."], "values": {"unscreened_plasma_energy_of_free_electrons_eV": 4.89, "least_unscreened_plasma_energy_over_polarisations_eV": 2.91, "polarisation_of_plasmon_and_onset": "in the direction in which the crystal conducts best", "lowest_plasmon_eV": 3.12, "interband_onset_eV": null, "width_of_clear_window_above_plasmon_eV": 0.12, "reflectance_percent": {"450 nm": 34, "550 nm": 61, "633 nm": 64, "650 nm": 64}, "permittivity_at_633_nm": {"ε1": -4.2, "ε2": 1.0}, "interband_ε2": {"0.5 eV": 59, "0.75 eV": 14, "1 eV": 5.2, "1.25 eV": 2.3, "1.5 eV": 1.3, "2 eV": 0.67, "3 eV": 2.2, "5 eV": 3.6}, "plasmonic_quality_−ε1/ε2_at_633_nm": 4.2, "colour_CIELAB": {"L*": 81, "a*": -4, "b*": 26, "C*": 26}, "sunlight_absorbed_by_an_opaque_piece_percent": 34, "daylight_through_a_10_nm_film_percent": 75, "width_of_hyperbolic_range_eV": 1.26, "absorption_of_a_small_sphere_in_water_um2_per_um3": {"400 to 700 nm": 47, "700 to 1350 nm": 9.5}, "mean_interband_ε2_from_800_to_2500_nm": 11}, "structure": {"cell": {"a": 6.523, "b": 4.053, "c": 6.503, "beta": 103.42}, "sites": [["Ca", "2a", 0, 0, 0], ["La", "2b", 0, 0.4228, 0.5], ["N", "4c", 0.2007, 0.5863, 0.1911], ["N", "4c", 0.1978, 0.8526, 0.7048]], "relaxed_in": "r²SCAN", "starting_structure": "a calculated one from the Open Quantum Materials Database"}, "ground_state": {"method": "r²SCAN", "program": "dft", "energy_above_hull_meV_per_atom": 28, "magnetic_order": "none"}, "notes_on_the_results": {"notes": ["A reflectance is a flat surface's at normal incidence, and the colour is that of its mirror reflection in daylight. They and ε are means over polarisations. The film is free-standing, and the sunlight is AM1.5G. The sphere is far smaller than the wavelength, and a value for a range is a mean over photon energy.", "The crystal is so anisotropic that the film is calculated from the whole tensor of ε, and not from its mean. The film's value is the daylight that passes through flat grains which are much wider than the wavelength, averaged over all their orientations, for unpolarised light that falls face on. A single crystal 10 nm thick would pass 56 to 87%, depending on its orientation. A film whose grains are far smaller than its thickness would pass 71%, by Bruggeman's effective medium. We haven't tested either model of the grains against a measured film, and grains of a size between them can give a value outside both.", "The free electrons' plasma energy is 4.89 eV (5.6 nearly perpendicular to the bc plane, 5.6 along b and 2.9 at 7° from c). The plasmon is given for light polarised in the direction in which the crystal conducts best. With the transitions between bands, the lowest plasmon lies at 3.12 eV, where that polarisation's ε₁ rises through zero and ε₂, with the free electrons' part, is 0.85.", "Up to 8 eV, the mean ε₂ of the transitions between bands has local peaks of 7.4 at 3.6 eV and 2.0 at 7.2 eV. For light polarised in the direction in which the crystal conducts best, the ε₂ of the transitions between bands is already over 1 at 0.3 eV, the lowest energy that is looked at, so no onset is given. But it falls under 1 higher up. Counting only energies below 5 eV, it stays there longest from 1.65 eV, and that stretch ends at 3.24 eV. It stays under 1 from the plasmon up to 3.24 eV, which is a clear window of 0.12 eV.", "At 633 nm, by axis, ε is −9.3 + 1.0i nearly perpendicular to the bc plane, −6.1 + 0.97i along b and 2.8 + 1.0i at 7° from c. Depending on the polarisation, the reflectance runs from 8 to 94%, a contrast of 86 points.", "Between 0.5 and 5 eV, a small sphere of it in water absorbs with its most prominent peak at 2.52 eV, where its cross-section for each volume is 136 μm² per μm³ and ε is −3.5 + 0.72i for the polarisation that absorbs most. The sphere's plasmon needs ε₁ near −3.5 and a small ε₂.", "From 1.71 eV to 2.97 eV the crystal is hyperbolic: ε₁ is negative for one polarisation and positive for another, and in both larger in size than ε₂. The loss matters least at 2.45 eV, where ε is −4.0 + 0.73i nearly perpendicular to the bc plane and 5.6 + 1.0i at 6° from c. Its lower end is set by the positive ε₁, and just beyond it ε is 1.2 + 1.2i at 7° from c. Its upper end is set by the negative ε₁, and just beyond it ε is −0.77 + 0.78i nearly perpendicular to the bc plane."]}, "run_times": {"this_property": ["r²SCAN single point with independent-particle optics (6 atoms, 726 k-points, 66 bands, k·p interpolation between the k-points): 79 s on 4 vCPUs (AMD EPYC)."]}}